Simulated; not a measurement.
{"formula": "CsLiMnCl6", "space_group": "P312", "property": "magnetic ordering temperature, exchange couplings and magnons", "method": {"name": "r²SCAN+U+rVV10 (U = 1.7 eV on Mn) fit to collinear orders' energies, with a classical Monte Carlo", "program": "The DFT code and UppASD 6.0.2", "known_error": "On oxides and fluorides with a U it was mostly too low, and came within a quarter of the measured ordering temperature for 7 of 9 in our first test but only 1 of 11 in a second, where it gave 0.1 to 2 times the measured one, and it was far too high for a ferromagnetic iodide."}, "notes": ["These values belong to the calculated collinear order, which may well not be the real one, and another order would have others.", "The couplings are from the energies of collinear orders, with the relaxed crystal held. 10 runs were made, in cells of up to 36 atoms. The k-meshes have 12 to 32 points.", "The Curie–Weiss temperature is much rougher than an ordering temperature, and can have the wrong sign where couplings compete.", "A coupling's neighbours are the number of such pairs that an atom of its first site has, on average.", "With the same couplings, quantum spins S would have mean-field and Curie–Weiss temperatures (S + 1)/S times as large as these classical ones.", "With a U the couplings and magnons may still be too strong. Classical spins order too low, which can hide that in the temperature.", "The remaining notes are on the crystal's structure and ground state.", "In our tests on five chlorides and bromides, the gap in r²SCAN with a U was up to 1.5 eV too narrow.", "r²SCAN+U+rVV10 can choose the wrong magnetic order, or give one to a crystal that really has none."], "caution": "Some of these results are doubtful; see the notes after them.", "values": {"curie_temperature_K": 6.9, "mean_field_temperature_K": 14, "curie_weiss_temperature_K": 14, "model_keeps_the_order": true, "magnon_bandwidth_meV": 3.7, "mean_spins_with_what_they_induce_μB": {"Mn": 3.0}, "chief_couplings": [{"pair": "Mn–Mn", "distance_Å": 6.25, "neighbours": 6, "J_meV": 0.62}]}, "structure": {"cell": {"a": 6.247, "c": 7.719}, "sites": [["Cs", "1a", 0, 0, 0], ["Li", "1d", "1/3", "2/3", 0.5], ["Mn", "1f", "2/3", "1/3", 0.5], ["Cl", "6l", 0.3772, 0.0259, 0.6723]], "relaxed_in": "r²SCAN+U+rVV10 (U = 1.7 eV on Mn)", "starting_structure": "a calculated one from the Alexandria database"}, "ground_state": {"method": "r²SCAN+U+rVV10", "program": "dft", "energy_above_hull_meV_per_atom": 72, "magnetic_order": "ferromagnetic", "kind_of_order_is_decided_in_this_method": false}, "notes_on_the_results": {"notes": ["They are fitted to E = −Σ J e·e over pairs of unit vectors, so a positive J favours parallel spins. There are 2 couplings, out to 7.7 Å, which take in those of longer bonds. Of the couplings, 1 is too small to tell from none, and taken as none. The fit misses the energies by 0.02 meV per spin, where those energies span 2.5 meV per spin.", "All of one atom's couplings add up to: Mn +3.69 meV.", "In the model this order is stable against every small turn, so no spiral, canting or other order lies lower.", "In one direction its order has next to no stiffness, since its layers or chains are hardly coupled or since couplings cancel, and a lone layer or chain of such spins never quite orders. So the Monte Carlo's figure is only an estimate: the temperature at which the order spreads across the finite sample that was simulated, or across one of its layers. Whether and where the real crystal orders would depend on its anisotropy and on quantum fluctuations, which are left out.", "The magnons are from linear spin-wave theory without anisotropy, and some spins twist almost freely, at least in one direction, so no stiffness is given for the long waves.", "The remaining notes are on the crystal's structure and ground state.", "The magnetic order is undecided, since the lowest states are too close to rank with confidence."]}, "run_times": {"this_property": ["r²SCAN+U+rVV10 single point, 8 runs (spin-polarised): from 11 s (18 atoms, 24 k-points) to 33 s (36 atoms, 12 k-points) on 16 vCPUs (Intel Xeon), summing to 2.7 min.", "r²SCAN+U+rVV10 single point, 2 runs (18 atoms, 32 k-points, spin-polarised): 16 to 19 s each on 4 vCPUs (Intel Xeon).", "UppASD, classical Heisenberg Monte Carlo temperature scan with the model's ground state and spin waves (1 spin and 3 couplings per cell, supercells of some thousands of spins): 38 s on 16 vCPUs (AMD EPYC).", "Together these used 55 vCPU-minutes."]}}